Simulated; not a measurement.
{"material": "amorphous SiO₂/largely crystalline HfO₂ with an oxide layer of 50% B and 50% Ca", "family": "dipole layers between amorphous silica and largely crystalline hafnia", "design": {"dopant": "Ca", "codopant": "B", "share": 50}, "added_cations_1e14_per_cm2": {"B": 3.63, "Ca": 3.63}, "method": "Learned potentials made this structure. NEP89 quenched the two films, and PET-MAD relaxed them, and then, with every mass set to 25 u, melted the middle of the stack at 5000 K, held it at 3200 K for 4.5 ps, cooled it to 1400 K in 9 ps and then to 100 K, and relaxed it. r²SCAN at 500 eV (PAW, Γ point, dipole correction) then relaxed it for up to 12 steps, towards 0.12 eV/Å. Atoms tagged 0 stayed where the potentials put them, and those tagged 2 moved as one body. The undoped stacks' and crystalline oxides' values were calculated beforehand in the DFT code, with the same PAW files. A threshold shift is the vacuum step of a blank, which is the same stack with a layer of HfO₂, less this stack's.", "check_against_measurements": "This method missed its check: for six elements, differences between mean shifts were 0.32 V off, where 0.25 was allowed and predicting no change gives 0.44. That supports a large change's direction, and not its size. The other quantities are unchecked. No measured shift was compared for B. No measured shift was compared for Ca.", "limits": "There is no silicon channel, gate metal or fixed charge, and the layer was put at the interface by hand. The potentials have no explicit long-range electrostatics. PET-MAD's energies favour large dipoles more than r²SCAN's do, so it probably exaggerates differences between layers. The slab's free faces can set its gap. The melt's height is fixed by an assumed volume for each oxide, which the added thickness mostly repeats.", "note": "This is one small glass. Its step scatters from glass to glass by 0.6 to 1.2 V, depending on the layer, so only the mean of many is a prediction. A state's shares are as the DFT code divides it among the atoms, and another division would give other shares.", "zero_of_the_shifts": "The blank only adds HfO₂ to HfO₂, which should shift nothing, yet its vacuum step lies 0.26 ± 0.05 V from that of the stack with no layer, for an unknown cause. So the zero of these shifts is unsure by about that much, and those from the blank were mostly more negative than the measured ones.", "threshold_shift_of_all_cells_V": {"mean": -0.657, "standard_error": 0.076, "cells": 128, "mean_from_the_stack_with_no_layer": -0.392}, "r2SCAN": {"vacuum_step_hafnia_less_silica_eV": -0.76, "slab_gap_eV": 4.22, "highest_filled_state_shares": {"Si": 0.0, "O": 0.93, "Hf": 0.06, "Ca": 0.01, "B": 0.01}, "lowest_empty_state_shares": {"Si": 0.0, "O": 0.4, "Hf": 0.6, "Ca": 0.0, "B": 0.0}, "threshold_shift_V": -0.713, "largest_force_left_eV_per_angstrom": 0.575, "dopants": {"B": {"effective_coordination_number": 2.79, "oxygen_bond_angstrom": 1.369, "share_of_its_oxygens_on_Si": 0.18, "share_of_its_oxygens_on_Hf": 0.55}, "Ca": {"effective_coordination_number": 5.18, "oxygen_bond_angstrom": 2.352, "share_of_its_oxygens_on_Si": 0.05, "share_of_its_oxygens_on_Hf": 0.8}}, "Si_O_Si_bridges": 48, "oxygens_on_one_Si": 1, "O_O_bonds": 0}, "structure_from_the_learned_potentials": {"cell_angstrom": [10.5, 10.5, 29.0], "elements": "Si Si O O O O O Si O O Si O O O Si O O O Si O O Si Si O O O O Si O O O O Si O Si O Si O Si O O O O O Si O Si Si Si O O Si Si O O O O O O Si O O O O O Si O Si Si O Si O O O O Hf O Hf Hf Hf O O O O O O Hf Hf Hf O O O Hf Hf Hf O O O O O Hf O O O O Hf Hf O O Hf O Hf O O O Hf Hf O O O Hf Hf O O Hf O Hf Hf O Hf O Hf O O O O O O O O O O O O Ca O O Ca B O Ca O O B B O O O O B Ca O", "tags": "000111010100000011001001000110110001111011011111100000000101101100010110222122122112112112122112112122221111222212121212121111222122111111112222111111111111111111", "positions_angstrom": [[7.484, 8.54, 6.378], [7.099, 0.85, 6.366], [1.597, 6.34, 6.035], [5.453, 0.437, 12.032], [5.596, 3.948, 12.392], [8.227, 10.344, 11.763], [4.735, 9.194, 9.044], [1.899, 8.953, 11.826], [6.748, 2.186, 5.5], [0.134, 0.987, 11.307], [2.865, 2.581, 6.503], [6.34, 3.605, 7.61], [8.898, 7.745, 6.424], [1.711, 3.65, 6.066], [1.023, 4.974, 6.677], [5.766, 0.5, 7.266], [3.279, 5.107, 12.435], [7.975, 4.73, 12.051], [5.43, 6.338, 6.141], [4.28, 2.982, 5.862], [7.218, 2.284, 11.226], [6.027, 9.98, 8.516], [9.657, 0.68, 8.196], [9.865, 3.321, 11.599], [5.428, 6.012, 7.756], [2.886, 7.628, 7.992], [1.308, 4.886, 8.279], [4.045, 3.762, 11.994], [1.822, 6.243, 10.414], [9.919, 5.189, 6.485], [6.689, 0.275, 9.723], [0.764, 5.19, 12.608], [6.574, 5.019, 8.393], [10.076, 2.051, 8.991], [5.82, 3.424, 6.069], [1.606, 2.93, 10.307], [6.876, 0.692, 11.249], [3.596, 2.298, 12.626], [2.002, 6.012, 12.014], [6.456, 7.503, 5.712], [3.526, 1.094, 10.314], [9.916, 5.359, 10.272], [7.07, 8.876, 7.926], [2.115, 7.539, 12.675], [6.801, 3.839, 11.328], [6.549, 4.633, 9.951], [9.798, 4.973, 11.859], [3.848, 0.83, 11.898], [9.734, 10.187, 11.034], [3.097, 2.569, 8.102], [2.08, 8.963, 5.906], [1.762, 10.338, 6.736], [2.645, 7.499, 6.388], [8.332, 1.097, 7.386], [2.472, 10.2, 8.18], [7.482, 9.965, 5.566], [10.321, 6.966, 8.436], [2.487, 8.764, 10.35], [4.007, 6.961, 5.698], [0.631, 5.892, 9.365], [2.806, 10.183, 12.448], [2.395, 1.121, 5.982], [9.515, 10.062, 9.415], [4.019, 3.626, 10.369], [0.201, 0.15, 7.066], [9.241, 6.435, 7.314], [7.943, 5.784, 8.006], [0.106, 2.393, 10.521], [3.154, 8.936, 8.914], [0.243, 9.083, 11.73], [3.037, 2.529, 9.687], [5.884, 4.93, 5.414], [5.607, 4.182, 21.57], [5.61, 7.683, 21.563], [8.135, 0.689, 21.764], [0.23, 7.489, 19.334], [8.132, 7.687, 21.761], [4.351, 0.682, 23.147], [5.334, 0.801, 19.492], [9.601, 4.185, 23.159], [2.881, 7.679, 21.754], [2.218, 9.151, 15.944], [1.575, 5.816, 19.893], [0.36, 0.695, 21.566], [1.526, 2.496, 19.941], [1.358, 4.161, 17.725], [4.352, 4.18, 23.153], [8.096, 2.346, 18.21], [7.762, 9.472, 18.015], [5.641, 2.434, 23.527], [6.689, 5.939, 19.885], [0.356, 4.182, 21.576], [9.601, 7.686, 23.148], [5.511, 4.273, 19.439], [0.087, 4.236, 19.505], [3.201, 2.428, 23.582], [1.096, 9.392, 19.796], [9.172, 8.135, 18.23], [0.392, 9.437, 23.51], [3.821, 7.789, 17.941], [1.769, 9.433, 22.043], [0.359, 7.681, 21.566], [2.885, 0.685, 21.757], [3.202, 9.43, 23.568], [4.03, 4.085, 17.746], [0.293, 0.764, 19.445], [2.875, 5.922, 17.989], [6.393, 7.837, 17.822], [8.451, 5.94, 23.581], [9.604, 0.686, 23.151], [5.612, 0.692, 21.568], [1.765, 2.432, 22.056], [6.024, 0.663, 15.057], [5.64, 9.433, 23.515], [4.227, 2.514, 19.8], [7.017, 5.935, 22.053], [2.818, 2.558, 18.356], [8.132, 4.186, 21.773], [6.745, 6.61, 15.62], [3.202, 5.935, 23.579], [3.039, 9.799, 17.505], [7.02, 9.437, 22.051], [9.171, 0.436, 18.343], [4.879, 9.612, 16.492], [5.257, 7.77, 19.488], [6.821, 2.475, 19.936], [4.35, 7.68, 23.143], [1.764, 5.93, 22.055], [8.454, 9.436, 23.579], [5.085, 7.486, 16.112], [0.391, 5.937, 23.527], [7.017, 2.436, 22.058], [6.749, 3.913, 17.825], [6.65, 0.825, 18.006], [6.793, 9.438, 19.889], [9.499, 5.843, 19.459], [4.234, 5.93, 19.52], [9.186, 6.444, 12.587], [1.257, 7.112, 17.692], [1.617, 0.866, 17.943], [8.453, 2.435, 23.587], [5.64, 5.934, 23.519], [0.393, 2.432, 23.53], [2.881, 4.181, 21.77], [1.466, 7.139, 15.36], [7.787, 1.9, 16.052], [7.841, 9.923, 15.943], [7.564, 8.094, 14.128], [7.852, 6.176, 12.343], [3.521, 6.211, 16.005], [5.516, 2.718, 16.29], [4.206, 9.655, 19.474], [4.074, 1.231, 17.546], [0.161, 4.438, 16.85], [7.319, 0.684, 15.705], [5.457, 8.833, 14.456], [9.544, 3.908, 17.511], [6.813, 6.922, 12.412], [9.516, 2.513, 19.678], [5.411, 9.912, 15.273], [7.961, 6.0, 17.691], [0.219, 5.243, 15.838]]}, "structure_after_r2SCAN": {"cell_angstrom": [10.5, 10.5, 29.0], "elements": "Si Si O O O O O Si O O Si O O O Si O O O Si O O Si Si O O O O Si O O O O Si O Si O Si O Si O O O O O Si O Si Si Si O O Si Si O O O O O O Si O O O O O Si O Si Si O Si O O O O Hf O Hf Hf Hf O O O O O O Hf Hf Hf O O O Hf Hf Hf O O O O O Hf O O O O Hf Hf O O Hf O Hf O O O Hf Hf O O O Hf Hf O O Hf O Hf Hf O Hf O Hf O O O O O O O O O O O O Ca O O Ca B O Ca O O B B O O O O B Ca O", "tags": "000111010100000011001001000110110001111011011111100000000101101100010110222122122112112112122112112122221111222212121212121111222122111111112222111111111111111111", "positions_angstrom": [[7.484, 8.54, 6.378], [7.099, 0.85, 6.366], [1.597, 6.34, 6.035], [5.464, 0.439, 12.037], [5.599, 4.022, 12.362], [8.22, 10.379, 11.705], [4.735, 9.194, 9.044], [1.869, 8.961, 11.804], [6.748, 2.186, 5.5], [0.144, 0.974, 11.286], [2.865, 2.581, 6.503], [6.34, 3.605, 7.61], [8.898, 7.745, 6.424], [1.711, 3.65, 6.066], [1.023, 4.974, 6.677], [5.766, 0.5, 7.266], [3.262, 5.124, 12.442], [8.003, 4.727, 12.057], [5.43, 6.338, 6.141], [4.28, 2.982, 5.862], [7.203, 2.306, 11.213], [6.027, 9.98, 8.516], [9.657, 0.68, 8.196], [9.883, 3.312, 11.579], [5.428, 6.012, 7.756], [2.886, 7.628, 7.992], [1.308, 4.886, 8.279], [4.057, 3.808, 11.978], [1.818, 6.204, 10.42], [9.919, 5.189, 6.485], [6.663, 0.319, 9.7], [0.728, 5.196, 12.621], [6.574, 5.019, 8.393], [10.076, 2.051, 8.991], [5.82, 3.424, 6.069], [1.618, 2.923, 10.311], [6.876, 0.713, 11.23], [3.608, 2.346, 12.638], [1.976, 6.019, 12.027], [6.456, 7.503, 5.712], [3.56, 1.123, 10.338], [9.904, 5.363, 10.261], [7.07, 8.876, 7.926], [2.053, 7.547, 12.629], [6.811, 3.86, 11.33], [6.572, 4.649, 9.948], [9.78, 4.945, 11.842], [3.857, 0.852, 11.931], [9.721, 10.188, 11.02], [3.097, 2.569, 8.102], [2.08, 8.963, 5.906], [1.762, 10.338, 6.736], [2.645, 7.499, 6.388], [8.332, 1.097, 7.386], [2.472, 10.2, 8.18], [7.482, 9.965, 5.566], [10.321, 6.966, 8.436], [2.496, 8.763, 10.346], [4.007, 6.961, 5.698], [0.629, 5.888, 9.37], [2.753, 10.228, 12.422], [2.395, 1.121, 5.982], [9.51, 10.062, 9.393], [4.018, 3.661, 10.355], [0.201, 0.15, 7.066], [9.241, 6.435, 7.314], [7.943, 5.784, 8.006], [0.12, 2.38, 10.514], [3.154, 8.936, 8.914], [0.228, 9.074, 11.67], [3.052, 2.537, 9.692], [5.884, 4.93, 5.414], [3.861, 4.065, 21.126], [3.863, 7.566, 21.12], [6.388, 0.572, 21.32], [-1.478, 7.364, 18.876], [6.386, 7.57, 21.317], [2.604, 0.565, 22.703], [3.594, 0.682, 19.044], [7.854, 4.068, 22.715], [1.134, 7.562, 21.31], [0.32, 9.056, 15.478], [-0.133, 5.703, 19.436], [-1.386, 0.578, 21.122], [-0.192, 2.39, 19.48], [-0.372, 4.053, 17.23], [2.606, 4.063, 22.709], [6.378, 2.224, 17.789], [6.063, 9.353, 17.662], [3.894, 2.317, 23.083], [4.958, 5.798, 19.428], [-1.39, 4.066, 21.132], [7.854, 7.569, 22.704], [3.762, 4.144, 18.998], [-1.612, 4.125, 19.053], [1.455, 2.311, 23.138], [-0.628, 9.27, 19.343], [7.436, 7.972, 17.779], [-1.354, 9.32, 23.066], [2.064, 7.677, 17.461], [0.023, 9.316, 21.599], [-1.388, 7.564, 21.122], [1.138, 0.569, 21.313], [1.456, 9.313, 23.124], [2.303, 3.956, 17.302], [-1.409, 0.651, 19.017], [1.149, 5.792, 17.523], [4.626, 7.814, 17.384], [6.705, 5.824, 23.137], [7.858, 0.57, 22.707], [3.865, 0.576, 21.124], [0.019, 2.316, 21.612], [4.416, 0.481, 14.66], [3.894, 9.317, 23.071], [2.484, 2.38, 19.349], [5.27, 5.818, 21.609], [1.098, 2.426, 17.88], [6.386, 4.069, 21.329], [5.056, 6.318, 15.37], [1.456, 5.818, 23.135], [1.256, 9.661, 16.971], [5.273, 9.32, 21.607], [7.439, 0.303, 18.0], [2.969, 9.448, 15.807], [3.475, 7.691, 19.039], [5.088, 2.328, 19.492], [2.603, 7.563, 22.699], [0.018, 5.813, 21.611], [6.707, 9.319, 23.135], [3.422, 7.307, 15.682], [-1.355, 5.82, 23.083], [5.27, 2.32, 21.614], [5.0, 3.748, 17.405], [4.912, 0.685, 17.542], [5.046, 9.33, 19.468], [7.8, 5.728, 19.086], [2.516, 5.829, 19.046], [9.188, 6.454, 12.57], [-0.487, 6.966, 17.221], [-0.12, 0.74, 17.493], [6.707, 2.318, 23.143], [3.894, 5.817, 23.075], [-1.354, 2.315, 23.086], [1.135, 4.065, 21.326], [-0.172, 6.96, 14.835], [6.142, 1.763, 15.649], [6.25, 9.801, 15.601], [6.232, 7.828, 14.233], [7.853, 6.173, 12.409], [1.835, 6.073, 15.544], [3.832, 2.528, 15.836], [2.457, 9.544, 19.002], [2.342, 1.103, 17.069], [-1.572, 4.344, 16.381], [5.703, 0.534, 15.315], [4.178, 8.603, 14.11], [7.803, 3.855, 17.074], [6.747, 6.824, 12.456], [7.807, 2.417, 19.229], [3.825, 9.716, 14.794], [6.202, 5.836, 17.414], [-1.519, 5.105, 15.321]]}, "run_times": ["melt and quench of 2 cells with the learned potential PET-MAD, 64 runs (162 atoms): 2,116 to 6,489 s each on 4 vCPUs (AMD EPYC, Intel Xeon).", "r²SCAN relaxation, 128 runs (162 atoms): 113 to 1,052 s each on 16 vCPUs (AMD EPYC, Intel Xeon).", "HSE06 single point, 4 runs (162 atoms): 430 to 796 s each on 16 vCPUs (AMD EPYC, Intel Xeon)."]}